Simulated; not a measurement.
{"formula": "NaSr2YSe4", "space_group": "P2/m", "property": "band gap", "method": {"name": "HSE06, without phonons or spin–orbit coupling, but for the values that name the coupling", "program": "dft", "known_error": "In our tests on 150 semiconductors to which it gave 1 to 4 eV, HSE06 missed the measured gap by 0.3 eV on average, and was up to about 1 eV too narrow in ionic ones."}, "notes": ["The change that spin–orbit coupling makes to the gap is from HSE06 made self-consistent with it.", "In our tests on 16 gaps under 4 eV, HSE06 with the coupling was 0.2 eV narrower than measured on average, and it can be 1 eV narrower in an ionic crystal."], "values": {"band_gap_eV": 2.16, "gap_type": "direct", "valence_top_at": "Γ", "conduction_bottom_at": "Γ", "least_direct_gap_eV": 2.16, "band_gap_with_spin_orbit_eV": 2.03, "least_direct_gap_with_spin_orbit_eV": 2.03}, "structure": {"cell": {"a": 7.341, "b": 4.275, "c": 7.392, "beta": 108.76}, "sites": [["Na", "1a", 0, 0, 0], ["Sr", "1e", 0.5, 0.5, 0], ["Sr", "1g", 0.5, 0, 0.5], ["Y", "1f", 0, 0.5, 0.5], ["Se", "2m", 0.2298, 0, 0.737], ["Se", "2n", 0.2359, 0.5, 0.2576]], "relaxed_in": "r²SCAN+rVV10", "starting_structure": "a calculated one from the Alexandria database"}, "ground_state": {"method": "r²SCAN+rVV10", "program": "dft", "energy_above_hull_meV_per_atom": 51, "band_gap_eV": 1.68, "magnetic_order": "none"}, "run_times": {"this_property": ["HSE06 single point with band energies, 2 runs (8 atoms): 16 s (45 k-points, bands at 5 k-points) and 25 s (48 k-points, bands at 4 k-points) on 16 vCPUs (Intel Xeon).", "r²SCAN+SOC single point with band energies (8 atoms, 32 k-points, with a search for the band edges over many further k-points): 14 s on 16 vCPUs (Intel Xeon).", "HSE06+SOC single point (8 atoms, 45 k-points): 2.2 min on 16 vCPUs (Intel Xeon).", "r²SCAN single point, 2 runs (8 atoms): 9 s (48 k-points) and 21 s (180 k-points) on 4 vCPUs (Intel Xeon).", "r²SCAN single point with band energies, 2 runs (8 atoms, 48 k-points): 13 s (bands at 5 k-points) and 24 s (bands at 111 k-points) on 4 vCPUs (Intel Xeon).", "Together these used 55 vCPU-minutes."]}}